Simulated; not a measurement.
{"material": "amorphous Hf₉₄Si₆ oxynitride with 40% N", "family": "amorphous high-κ oxides", "design": {"base": "Hf", "second": "Si", "second_percent": 6, "third": null, "third_percent": 0, "fourth": null, "fourth_percent": 0, "nitrogen": 40}, "nominal_atomic_percent": {"Hf": 35.25, "N": 25.0, "O": 37.5, "Si": 2.25}, "method": "One cell of this glass, which learned potentials quenched from the melt and DFT then relaxed. One cell's values scatter about the glass's. Springs kept the hot anions from pairing. So fast a quench leaves more disorder than a real glass has, and the composition may really crystallise or unmix. VASP then calculated the cells in r²SCAN+rVV10 at one k-point, without spin. A cell counts as relaxed if no force is over 0.15 eV/Å. A learned potential proposes how the ions follow a strain or a field, and directions in which it slides are pinned. That can leave one cell's modulus a fifth too high. The moduli are Voigt's averages, an upper bound. Neighbours are counted within 1.32 times the cation's usual distance to its three nearest anions, and their means are over the cations. The mean bond length averages each kind of bond's median. The formation energy is from the elements' crystals and molecules, whose runs had their own cutoff and k-meshes, with no correction. The electrons' responses are plain r²SCAN's. The spectrum is of independent electrons on a finer mesh, with the empty bands raised by HSE06's shift. Tauc's line is fitted where α is 30,000 to 200,000 per cm, and no gap is given where it ends well below the cells' lowest transitions. The index is at 633 nm, from ε∞ in a finite field, with that spectrum's dispersion.", "check_against_measurements": {"summary": "Against measurements on dense films and bulk glasses of oxides and oxynitrides, this method's mean error, and its root-mean-square error in a change, were: density 1% low and 5% (45 cases); Young's modulus 18% low and 21% (29 cases); index 1% high and 3% (34 cases); dielectric constant κ 3% low and 37% (76 cases); Tauc gap 13% low and 23% (31 cases, and 1 with no value). Over amorphous materials of all sorts, they were 1% high and 2% for 50 bond lengths, and 1% high and 13% for 53 coordination numbers. No formation energy or thermal conductivity was compared.", "properties": {"density": {"bar": "met", "least_change_taken_as_resolved": "12%"}, "Young's modulus": {"bar": "missed, with an error in a change of 21% (23% among films), against a bar of 11% and 64% for predicting no change", "least_change_taken_as_resolved": "26%"}, "refractive index": {"bar": "missed, with an error in a change of 4.1% among films, against a bar of 3.5% and 19% for predicting no change", "least_change_taken_as_resolved": "7%"}, "dielectric constant κ": {"bar": "missed, with an error in a change of 37% (45% among films), against a bar of 15% and 90% for predicting no change", "least_change_taken_as_resolved": "57%"}, "Tauc gap": {"bar": "missed, with an error in a change of 23%, against a bar of 9% and 39% for predicting no change", "least_change_taken_as_resolved": "26%"}, "mean bond length": {"bar": "missed, with an error in a change of 2.7% among films, against a bar of 2% and 22% for predicting no change", "least_change_taken_as_resolved": "4%"}, "mean coordination number": {"bar": "missed, with an error in a change of 13% (15% among films), against a bar of 10% and 69% for predicting no change", "least_change_taken_as_resolved": "17%"}}}, "atoms_in_the_cell": {"Hf": 34, "N": 24, "O": 36, "Si": 2}, "density_g_per_cm3": 9.529, "youngs_modulus_gpa": 129.471, "mean_coordination": 5.861, "mean_bond_length_angstrom": 2.116, "formation_energy_ev_per_atom": -2.796, "static_dielectric_constant": 22.915, "refractive_index": 2.372, "tauc_gap_ev": 3.213, "bulk_modulus_gpa": 101.229, "shear_modulus_gpa": 50.306, "electronic_dielectric_constant": 5.309, "hse06_gap_between_levels_at_gamma_ev": 3.245, "failures": [], "structure_from_the_learned_potential": {"cubic_cell_side_angstrom": 10.713, "positions_angstrom": {"Hf": [[4.787, 2.871, 5.007], [2.924, 10.588, 5.672], [8.182, 8.814, 8.421], [8.019, 5.499, 8.621], [5.473, 10.521, 8.481], [9.386, 0.236, 6.299], [9.538, 7.167, 5.883], [3.454, 9.366, 0.206], [3.572, 0.515, 2.727], [1.403, 2.621, 10.335], [10.251, 3.939, 2.618], [6.125, 6.681, 5.435], [5.083, 7.255, 8.986], [10.475, 2.96, 7.47], [8.193, 4.158, 5.139], [8.668, 8.72, 3.194], [7.095, 10.196, 0.654], [2.164, 7.476, 7.319], [1.302, 8.536, 3.265], [8.365, 1.415, 3.228], [2.877, 3.408, 2.431], [0.374, 0.046, 8.857], [0.874, 1.696, 4.454], [0.093, 0.1, 1.545], [2.772, 4.117, 7.777], [5.15, 8.676, 2.77], [6.312, 3.244, 1.757], [6.287, 10.433, 5.367], [2.9, 5.602, 10.708], [10.421, 5.118, 10.441], [7.505, 6.393, 0.831], [8.568, 1.839, 10.036], [1.371, 5.089, 5.077], [10.681, 8.234, 10.435]], "N": [[10.26, 1.816, 2.741], [3.256, 3.68, 9.795], [3.586, 5.239, 1.846], [9.178, 6.775, 9.717], [10.618, 8.623, 1.753], [7.594, 1.613, 1.295], [9.422, 1.278, 8.094], [6.441, 5.933, 9.738], [10.486, 1.365, 10.616], [0.73, 0.403, 6.167], [5.129, 10.224, 1.232], [0.659, 4.147, 8.883], [7.164, 8.22, 1.725], [2.934, 1.798, 0.965], [3.004, 1.643, 4.529], [1.256, 3.622, 3.638], [1.463, 10.652, 3.247], [10.221, 8.167, 4.359], [3.134, 8.795, 2.163], [4.568, 10.076, 4.166], [0.977, 4.081, 1.03], [7.183, 10.156, 7.175], [9.336, 9.697, 9.868], [4.805, 2.501, 2.854]], "O": [[6.187, 4.559, 5.4], [5.069, 7.293, 6.963], [1.049, 8.641, 8.593], [6.463, 5.211, 1.888], [7.758, 7.012, 7.231], [1.16, 6.567, 10.596], [6.947, 0.65, 9.648], [6.567, 1.72, 4.934], [1.501, 1.663, 8.491], [2.775, 5.665, 6.441], [8.011, 6.208, 4.823], [8.852, 4.279, 7.076], [8.11, 3.477, 3.221], [9.59, 8.961, 6.939], [4.625, 0.234, 6.671], [4.801, 6.853, 3.836], [8.79, 10.373, 2.064], [4.029, 7.403, 0.066], [5.563, 2.932, 10.702], [0.505, 6.471, 6.627], [1.328, 3.411, 6.288], [2.109, 6.569, 3.745], [9.259, 5.434, 1.474], [8.677, 3.859, 9.82], [6.745, 8.487, 4.5], [8.319, 10.455, 4.51], [3.591, 4.539, 4.313], [2.419, 8.648, 5.761], [3.267, 6.163, 8.715], [4.198, 1.002, 9.475], [1.449, 9.992, 10.684], [9.443, 2.237, 5.357], [10.065, 4.994, 4.568], [3.977, 9.1, 8.803], [6.425, 8.849, 9.561], [4.159, 3.107, 6.892]], "Si": [[4.113, 2.314, 10.417], [3.575, 5.897, 3.365]]}}, "structure_relaxed_by_dft": {"cubic_cell_side_angstrom": 10.704, "positions_angstrom": {"Hf": [[4.811, 2.916, 5.018], [2.949, 10.594, 5.649], [8.166, 8.753, 8.46], [7.976, 5.475, 8.58], [5.468, 10.49, 8.462], [9.358, 0.197, 6.27], [9.547, 7.19, 5.917], [3.441, 9.371, 0.204], [3.625, 0.573, 2.737], [1.397, 2.575, 10.315], [10.246, 3.939, 2.601], [6.135, 6.722, 5.45], [5.053, 7.236, 8.985], [10.464, 2.912, 7.433], [8.195, 4.196, 5.115], [8.69, 8.701, 3.169], [7.112, 10.189, 0.643], [2.217, 7.496, 7.306], [1.345, 8.551, 3.349], [8.352, 1.424, 3.233], [2.859, 3.428, 2.415], [0.348, 0.005, 8.817], [0.886, 1.711, 4.477], [0.1, 0.109, 1.573], [2.772, 4.133, 7.773], [5.137, 8.653, 2.764], [6.319, 3.25, 1.746], [6.279, 10.425, 5.361], [2.874, 5.592, 10.698], [10.411, 5.106, 10.387], [7.505, 6.387, 0.807], [8.548, 1.842, 10.005], [1.364, 5.097, 5.082], [10.684, 8.236, 10.485]], "N": [[10.26, 1.814, 2.76], [3.261, 3.673, 9.79], [3.581, 5.252, 1.843], [9.14, 6.757, 9.682], [10.602, 8.629, 1.828], [7.614, 1.625, 1.276], [9.403, 1.231, 8.079], [6.409, 5.906, 9.721], [10.461, 1.357, 10.602], [0.725, 0.402, 6.159], [5.14, 10.192, 1.238], [0.671, 4.109, 8.853], [7.171, 8.204, 1.723], [2.936, 1.772, 0.957], [3.03, 1.681, 4.54], [1.251, 3.638, 3.63], [1.512, 10.669, 3.26], [10.216, 8.213, 4.412], [3.127, 8.736, 2.143], [4.544, 10.051, 4.171], [0.991, 4.079, 1.009], [7.173, 10.108, 7.166], [9.289, 9.66, 9.929], [4.82, 2.507, 2.85]], "O": [[6.19, 4.605, 5.402], [5.007, 7.32, 6.955], [1.06, 8.629, 8.595], [6.469, 5.225, 1.903], [7.715, 7.011, 7.205], [1.131, 6.556, 10.568], [6.933, 0.636, 9.625], [6.576, 1.734, 4.928], [1.485, 1.609, 8.482], [2.788, 5.679, 6.422], [8.023, 6.248, 4.823], [8.852, 4.27, 7.047], [8.11, 3.481, 3.206], [9.613, 8.967, 7.029], [4.634, 0.241, 6.659], [4.803, 6.84, 3.855], [8.766, 10.378, 2.073], [4.007, 7.392, 0.05], [5.563, 2.904, 10.695], [0.533, 6.486, 6.622], [1.343, 3.411, 6.276], [2.111, 6.564, 3.762], [9.252, 5.409, 1.435], [8.674, 3.851, 9.766], [6.718, 8.499, 4.482], [8.292, 10.45, 4.499], [3.578, 4.527, 4.301], [2.368, 8.654, 5.704], [3.248, 6.135, 8.703], [4.183, 0.959, 9.481], [1.412, 9.96, 10.699], [9.455, 2.226, 5.36], [10.053, 4.998, 4.541], [3.924, 9.07, 8.774], [6.391, 8.834, 9.553], [4.175, 3.121, 6.9]], "Si": [[4.108, 2.299, 10.394], [3.58, 5.901, 3.369]]}}, "run_times": ["melt and quench on the learned potential PET-MAD-S 1.6 (with VASP's single points, to correct its pressure), 6 runs (96 to 104 atoms): 7,965 to 9,287 s each on 4 vCPUs (AMD EPYC).", "r²SCAN+rVV10 relaxation in VASP, 6 runs (96 to 104 atoms): 227 to 856 s each on 16 vCPUs (AMD EPYC, Intel Xeon).", "r²SCAN response to a field in VASP, 4 runs (96 to 104 atoms): 726 to 1,802 s each on 16 vCPUs (AMD EPYC, Intel Xeon).", "r²SCAN+rVV10 force constants in VASP, 4 runs (96 to 104 atoms): 558 to 687 s each on 16 vCPUs (AMD EPYC, Intel Xeon).", "r²SCAN+rVV10 elastic constants in VASP, 6 runs (96 to 104 atoms): 797 to 1,229 s each on 16 vCPUs (AMD EPYC, Intel Xeon).", "HSE06 levels in VASP, 4 runs (96 to 104 atoms): 171 to 343 s each on 16 vCPUs (AMD EPYC, Intel Xeon).", "r²SCAN optical spectrum in VASP, 4 runs (96 to 104 atoms): 535 to 901 s each on 16 vCPUs (AMD EPYC, Intel Xeon)."]}